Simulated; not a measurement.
{"formula": "Ba4NS", "space_group": "C2/m", "property": "orbital make-up of the electronic states", "method": {"name": "r²SCAN+rVV10, with Löwdin's projections of the states", "program": "our DFT code", "known_error": "In our tests on 61 crystals, our DFT code and VASP agreed within 0.05 eV on a centre and 1 point on a share nine times in ten, but another choice of orbitals often changes a share by 10 to 60% of itself, and typically moves a centre by 0.1 eV, or by 0.3 for an early metal's d and 0.7 for a metal's p."}, "notes": ["Our DFT code projects the states on free atoms' orbitals, made orthogonal by Löwdin's method, and our own script averages over energy, so counts and shares are approximate."], "caution": "The crystal's structure or ground state is in some doubt; see the notes after the results.", "values": {"filled_shells": null, "shares_at_the_fermi_level_percent": null}, "structure": {"cell": {"a": 15.407, "b": 4.163, "c": 7.499, "beta": 101.66}, "sites": [["Ba", "4i", 0.1101, 0, 0.7556], ["Ba", "4i", 0.3966, 0, 0.8117], ["N", "2a", 0, 0, 0], ["S", "2d", 0, 0.5, 0.5]], "relaxed_in": "r²SCAN+rVV10", "starting_structure": "a calculated one from the Alexandria database"}, "ground_state": {"method": "r²SCAN+rVV10", "program": "our DFT code", "energy_above_hull_meV_per_atom": 93, "magnetic_order": "ferromagnetic", "kind_of_order_is_decided_in_this_method": false}, "notes_on_the_results": {"notes": ["A run for this analysis departs from the ground state's: a moment differs by 0.55 μB. So one of the two isn't converged, or they are in different states. For that reason its figures, which follow, don't count as the crystal's values. Filled states per atom, of the shells that this analysis covers, with their centre, and in brackets their mean energies around the 10% and the 90% mark: Ba 5p, 6.0 electrons at −14.31 eV (−15.19 to −13.49); N 2p, 4.7 electrons at −2.14 eV (−2.37 to −1.91); S 3p, 5.3 electrons at −3.94 eV (−4.16 to −3.53). Energies are from the Fermi level, and states are counted down to −12 eV, or −17 for Ba 5p. A shell may have gaps between its marks, and a little weight in a distant band can pull either one far out.", "A run for this analysis departs from the ground state's: a moment differs by 0.55 μB. So one of the two isn't converged, or they are in different states. For that reason its figures, which follow, don't count as the crystal's values. States at the Fermi level, per eV and per atom of each element: Ba 5d 0.822, N 2p 0.119 and S 3p 0.038. So the states there are 79% Ba 5d, 3% N 2p, 1% S 3p and 17% in other orbitals. The d shell of Ba is wide enough to take in part of its neighbours' states, so its share can be too high. All the states, of both spins, per eV and atom: 0.695 at the Fermi level. Below it they average 0.709 over 0.3 eV and 0.333 over 1.5 eV, and above it 0.857 and 0.857. Within 1.5 eV of the Fermi level, and averaged over about 0.1 eV, that density is highest (1.04) at the upper end of that range. It is lowest (0.010) at the lower end of that range.", "The remaining notes are on the crystal's structure and ground state.", "The magnetic order is undecided, since no order with opposed spins was tried. DFT often gives a metal weak moments that the real one lacks, so this one's may not be real."]}, "run_times": {"this_property": ["Our DFT code, r²SCAN+rVV10 single point with density of states, 4 runs (6 atoms, 2,304-point k-mesh for the density of states, spin-polarised): from 2.2 min (405 k-points) to 2.8 min (1,352 k-points) on 16 vCPUs, summing to 10 min.", "Of these, the runs added for the analysis of the shells (methods run: r²SCAN+rVV10) used 73 vCPU-minutes.", "Of these, the runs added for the analysis of the Fermi level (methods run: r²SCAN+rVV10) used 89 vCPU-minutes.", "A calculation may also rest on runs that weren't added for it."]}}